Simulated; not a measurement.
{"fragment": "Mo(CH2CHCH2)4", "formula": "MoC12H20", "face": "Mo(110)", "about": "Part of a network of reactions for the thermal atomic layer deposition of Mo on itself. The slab was cut from the crystal at rev-vdW-DF2's lattice (a = 3.149 Å), and is 6.7 Å thick, with its lowest 50% of atoms held. In rev-vdW-DF2's tests of this slab with Cl, CO and an adatom, a finer k-mesh than the energies' moved an energy of adsorption by up to 0.03 eV (1.5%), a wider cell (where the site was the same) by 0.02 eV (0.8%), and more held layers by 0.02 eV (0.9%), where the percentages are of those energies' mean size. ", "method": "Plane-wave PAW DFT. rev-vdW-DF2 made the structures and vibrations, from starts that learned potentials proposed, and r²SCAN+rVV10, optB88-vdW and RPBE are single points on those structures. optB88-vdW is close kin to rev-vdW-DF2, so their agreement shows little, and RPBE has no dispersion, so it binds large fragments too weakly. A star marks what is adsorbed. Each fragment is alone in its cell on a clean face, where a film that grows is crowded and rough. Energies are electronic, with no zero-point energy unless they say so. The slab is Mo100, with its lowest 50 atoms held, in a cell of 1.75 nm² by 27.5 Å, with a dipole correction. Its k-mesh is 2×2 shifted for structures and 3×3 for energies, which are extrapolated from a Gaussian smearing of 0.2 eV. Each energy had a search for lower electronic states. rev-vdW-DF2's also tested for a magnet, and the other methods have spin only where it found one. Free molecules and solids were relaxed in rev-vdW-DF2 too, in cells and meshes of their own, and each method has one cutoff for them and the slab. Atoms count as bonded within 1.22 times the sum of their covalent radii plus 0.1 Å, and hollows of different stacking aren't told apart. Wavenumbers are with the slab held still, so by the reduced mass the stretch of a bond to one of its atoms is too low, by up to about half where that atom is much the lighter.", "search": "The learned potential PET-MAD relaxed 112 starts, which were made by bringing the free molecule down onto the face, so a form that lies behind a barrier isn't among them. It then tried 96 changes to the lowest. Another learned potential relaxed 144 more starts. DFT relaxed 4 of the proposed structures. Its metal stayed off the slab. ", "known_errors": ["Against 9 binding energies of H, O and small molecules on Ru, Rh and Ir, derived from measurements, the mean absolute error was 0.33 eV (29% of the mean size) in rev-vdW-DF2, 0.49 (43%) in r²SCAN+rVV10, 0.33 (29%) in optB88-vdW and 0.29 (25%) in RPBE. In rev-vdW-DF2, all of them were too strong. RPBE's error is mostly that of NH₃ and two alkanes, which it binds too weakly or not at all. In rev-vdW-DF2, 7 differences between them of over 0.2 eV (0.61 on average) were 25% off, and 100% had the right sign. So rev-vdW-DF2 missed our pass mark (0.2 eV and 25%, with differences under 50% off and 85% right in sign). Trends between faces are barely tested. No measured case had a halogen, a precursor or a large ligand, or was on Mo or a compound.", "In all 26 whole reactions that were checked against tabulated enthalpies (of metal halides, carbonyls and RuO₄), all four methods put the way from the gaseous precursor to the film too far uphill, by a mean 1.6 to 1.9 eV a molecule (47% to 57% of the mean size). Their spread doesn't show this error, and how it's shared among the steps is unknown.", "A random 75 early fragments were searched again, about three times as hard and from another seed. In rev-vdW-DF2 that found a state over 0.1 eV lower (3% of a mean formation energy) in 6 of them, by at most 0.8 eV. The larger ones among them had had about 50 to 65 starts on PET-MAD, where later ones have 112."], "first_starts_that_became_something_else_on_PET-MAD": {"Mo(CH2CHCH2)3* + CH2CHCH2*": 7}, "adsorption_energy_eV": {"reaction": "Mo(CH2CHCH2)4(g) → Mo(CH2CHCH2)4*", "rev-vdW-DF2": -2.42, "r²SCAN+rVV10": -2.95, "optB88-vdW": -2.16, "RPBE": -0.26, "range": "2.69 eV, 138% of their mean size (0.79 eV without RPBE)", "signs": "agree"}, "formation_energy_eV": {"reaction": "Mo(solid) + 12 CH4(g) → Mo(CH2CHCH2)4* + 14 H2(g)", "rev-vdW-DF2": 11.02, "r²SCAN+rVV10": 11.9, "optB88-vdW": 11.08, "RPBE": 15.25, "range": "4.23 eV, 34% of their mean size (0.88 eV without RPBE)", "signs": "agree"}, "desorption": {"about": "Whole, by detailed balance with an ideal gas, assuming that every collision sticks with no barrier, on 15 sites a nm². It may react sooner. The adsorbate's atoms vibrate harmonically on a rigid slab, with imaginary modes and those under 50 cm⁻¹ raised to that, which understates the entropy of what is loosely bound.", "°C": [200, 300, 400], "rev-vdW-DF2_zero_point_change_on_adsorbing_eV": -0.42, "free_energy_of_adsorption_at_10_Pa_eV": {"rev-vdW-DF2": [-1.49, -1.23, -0.97], "r²SCAN+rVV10": [-2.02, -1.76, -1.5], "optB88-vdW": [-1.23, -0.97, -0.71], "RPBE": [0.66, 0.92, 1.18]}, "log10_rate_constant_per_s": {"rev-vdW-DF2": [-12.2, -7.2, -3.6], "r²SCAN+rVV10": [-17.9, -11.8, -7.6], "optB88-vdW": [-9.5, -4.9, -1.7], "RPBE": [10.7, 11.8, 12.5], "range": [28.6, 23.6, 20.1], "range_without_RPBE": [8.4, 6.9, 5.9]}}, "in_rev-vdW-DF2": {"bonded": "C to 3 Mo (×3); C to 1 Mo (×2); H to 1 Mo (×3); C to 2 Mo", "bonds_to_the_slab_Å": {"C2–Mo(s)": [2.26, 2.58, 2.61], "C5–Mo(s)": [2.26], "H6–Mo(s)": [2.12], "C7–Mo(s)": [2.41, 2.42, 2.53], "C10–Mo(s)": [2.55], "H12–Mo(s)": [2.02], "C13–Mo(s)": [2.38, 2.48, 2.52], "H14–Mo(s)": [2.08], "C15–Mo(s)": [2.18, 2.51]}, "own_bonds_Å": {"Mo1–C5": 2.16, "C2–C5": 1.52, "C5–H6": 1.18, "C5–C7": 1.5, "Mo1–C10": 2.26, "C10–H12": 1.17, "C10–C13": 1.52, "C13–H14": 1.15, "C13–C15": 1.51, "Mo1–C18": 2.22, "Mo1–C21": 2.22, "C18–C21": 1.43, "Mo1–C23": 2.25, "C21–C23": 1.42, "Mo1–C26": 2.26, "Mo1–C29": 2.25, "C26–C29": 1.41, "Mo1–C31": 2.27, "C29–C31": 1.42}, "bader_charge_e": -1.65, "bader_charges_e": {"Mo1": 1.44, "C2": -0.42, "C5": -0.32, "C7": -0.41, "C10": -0.32, "C13": -0.34, "C15": -0.37, "C18": -0.2, "C21": -0.1, "C23": -0.2, "C26": -0.21, "C29": -0.1, "C31": -0.2}, "work_function_eV": {"clean": 4.84, "with_it": 4.11}, "d_band_centre_of_the_bonded_atoms_when_clean_eV": -0.2, "largest_move_of_a_slab_atom_Å": 0.12, "wavenumbers_cm-1": "36 48 65 92 103 117 136 146 184 189 220 226 230 272 280 327 338 342 348 364 376 388 395 413 430 452 476 500 516 531 552 584 592 613 660 670 716 734 751 791 812 841 845 857 869 894 898 908 918 933 935 943 980 987 1000 1003 1006 1018 1063 1069 1120 1132 1152 1165 1174 1188 1198 1216 1244 1271 1300 1332 1372 1377 1379 1441 1446 1458 1470 2197 2208 2377 2614 2695 2717 2754 2766 2972 2976 2980 2987 3011 3012 3067 3075 3086 3092 3093 3098", "poses_and_their_eV_above_it_on_the_structures_mesh": [["C to 3 Mo (×3); C to 1 Mo (×2); H to 1 Mo (×3); C to 2 Mo", 0.0], ["C to 3 Mo (×3); C to 1 Mo; H to 1 Mo (×3); C to 2 Mo", 0.13], ["C to 3 Mo (×3); C to 1 Mo; H to 1 Mo (×3); C to 2 Mo", 0.14]], "structure_Å": "Mo1 0.00 0.00 3.96; C2 1.85 0.12 1.87; H3 2.86 0.46 2.22; H4 1.72 -0.93 2.25; C5 0.81 1.13 2.31; H6 -0.26 0.85 1.90; C7 1.08 2.53 1.83; H8 0.29 3.22 2.23; H9 2.07 2.91 2.20; C10 -1.20 -1.36 2.61; H11 -1.48 -2.32 3.06; H12 -0.28 -1.63 1.95; C13 -2.40 -0.80 1.85; H14 -3.27 -1.53 2.01; C15 -2.98 0.59 1.93; H16 -2.53 1.31 2.63; H17 -4.08 0.55 2.20; C18 -1.88 0.07 5.14; H19 -2.11 -0.82 5.74; H20 -2.70 0.40 4.50; C21 -0.96 1.03 5.67; H22 -0.52 0.91 6.66; C23 -0.49 2.03 4.79; H24 0.30 2.71 5.10; H25 -1.17 2.44 4.03; C26 0.65 -1.96 4.88; H27 -0.10 -2.64 5.27; H28 1.29 -2.39 4.10; C29 1.14 -0.90 5.68; H30 0.74 -0.75 6.68; C31 1.98 0.06 5.06; H32 2.23 0.97 5.61; H33 2.75 -0.27 4.36; Mo(s) 0.77 0.91 0.05; Mo(s) 1.75 -1.67 0.01; Mo(s) 3.57 0.80 0.02; Mo(s) -0.15 3.49 0.00; Mo(s) 2.61 3.43 0.04; Mo(s) -1.05 -1.66 0.08; Mo(s) -3.77 -1.72 -0.01; Mo(s) -2.01 0.86 -0.01; Mo(s) -4.66 0.94 0.10"}, "run_times": ["a search for a fragment's poses with the learned potential PET-MAD (133 atoms): 1,931 s on 16 vCPUs (AMD EPYC).", "relaxations with a learned potential, and not DFT (133 atoms): 20 s on one shared H100.", "rev-vdW-DF2 relaxation of a slab, 5 runs (100 to 133 atoms): 112 to 2,339 s each on 16 vCPUs (AMD EPYC).", "rev-vdW-DF2 single point on a slab, with a search for lower electronic states, 2 runs (100 atoms): 46 to 698 s each on 16 vCPUs (AMD EPYC).", "r²SCAN+rVV10 single point on a slab, with a search for lower electronic states, 2 runs (100 to 133 atoms): 342 to 455 s each on 16 vCPUs (AMD EPYC).", "optB88-vdW single point on a slab, with a search for lower electronic states, 2 runs (100 to 133 atoms): 82 to 192 s each on 16 vCPUs (AMD EPYC).", "RPBE single point on a slab, with a search for lower electronic states, 2 runs (100 to 133 atoms): 78 to 136 s each on 16 vCPUs (AMD EPYC).", "a run of the DFT code that needed more memory (133 atoms): 436 s on 16 vCPUs (AMD EPYC).", "rev-vdW-DF2 single point on a slab, with a search for lower electronic states (133 atoms): 370 s on 32 vCPUs (Intel Xeon).", "rev-vdW-DF2 force constants of an adsorbate by finite differences in the DFT code, 6 runs (133 atoms): 1,582 to 2,566 s each on 16 vCPUs (AMD EPYC)."]}